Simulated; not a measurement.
{"formula": "Fr2K2OI2", "space_group": "I4/mmm", "property": "electric field gradients and quadrupole couplings", "method": {"name": "r²SCAN+rVV10", "program": "dft", "known_error": "In our tests on 74 crystals, 83 quadrupole couplings of various elements lay typically 10% from the measured ones, and within 25% four times in five, though small ones can be far off."}, "notes": ["The gradients are for atoms at rest. Vzz is the tensor's principal value of largest size. A coupling is the size of eQVzz/h, for the isotope's tabulated quadrupole moment Q (Stone, IAEA, INDC(NDS)-0833, 2021).", "Spin–orbit coupling is left out, which can move the gradients at and beside I. In our tests it moved some heavy elements' by next to nothing, and Bi's in Bi₂Se₃ by over half.", "We haven't compared a gradient at Fr with measurement, so the known error doesn't cover it.", "The remaining notes are on the crystal's structure and ground state.", "Nearly all the compounds of Fr from which the hull is built are copies of like elements' compounds, so a missing competing phase is likelier than usual.", "The gap in r²SCAN+rVV10 is typically 20 to 30% too narrow, by our tests."], "structure": {"cell": {"a": 5.486, "c": 18.712}, "sites": [["Fr", "4e", 0, 0, 0.1506], ["K", "4c", 0, 0.5, 0], ["O", "2a", 0, 0, 0], ["I", "4e", 0, 0, 0.3723]], "relaxed_in": "r²SCAN+rVV10", "starting_structure": "a guess, made by putting other elements into another crystal's structure, with its cell estimated from like compounds, by learned potentials and a fit to DFT's volumes"}, "values": {"sites": {"Fr": {"Vzz_1e21_V_per_m2": -18.5, "asymmetry": 0.0}, "K": {"Vzz_1e21_V_per_m2": -6.44, "asymmetry": 0.24, "isotope": "39K", "quadrupole_coupling_size_MHz": 9.39, "highest_NQR_line_MHz": 4.74}, "O": {"Vzz_1e21_V_per_m2": -1.75, "asymmetry": 0.0, "isotope": "17O", "quadrupole_coupling_size_MHz": 1.08, "highest_NQR_line_MHz": 0.325}, "I": {"Vzz_1e21_V_per_m2": -1.33, "asymmetry": 0.0, "Vzz_axis": "along c", "isotope": "127I", "quadrupole_coupling_size_MHz": 22.1, "highest_NQR_line_MHz": 6.62}}}, "ground_state": {"method": "r²SCAN+rVV10", "program": "dft", "energy_above_hull_meV_per_atom": 10, "magnetic_order": "none"}, "notes_on_the_results": {"notes": ["By Löwdin's projections, I's p orbital along the axis of Vzz holds 1.91 electrons, and the two across it 1.90 each on average. These counts move charge from anions to cations, so they compare only between sites with like neighbours, and to about 0.03 electron. In our tests an imbalance of under 0.2 electron followed the gradient poorly."]}, "run_times": {"this_property": ["r²SCAN+rVV10 single point with electric field gradients (7 atoms, 147 k-points): 25 s on 4 vCPUs (Intel Xeon).", "r²SCAN+rVV10 single point (7 atoms, 147 k-points): 36 s on 4 vCPUs (AMD EPYC).", "Together these used 4.1 vCPU-minutes."]}}